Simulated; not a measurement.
{"formula": "Zr3Cu4Ga4", "space_group": "Immm", "property": "electric field gradients and quadrupole couplings", "method": {"name": "r²SCAN", "program": "dft", "known_error": "In our tests on 74 crystals, 83 quadrupole couplings of various elements lay typically 10% from the measured ones, and within 25% four times in five, though small ones can be far off."}, "notes": ["The gradients are for atoms at rest. Vzz is the tensor's principal value of largest size. A coupling is the size of eQVzz/h, for the isotope's tabulated quadrupole moment Q (Stone, IAEA, INDC(NDS)-0833, 2021). A site's number counts its element's sites in the structure's order."], "caution": "Some of these results are doubtful; see the notes after them.", "structure": {"cell": {"a": 4.05, "b": 6.421, "c": 13.347}, "sites": [["Zr", "2a", 0, 0, 0], ["Zr", "4j", 0.5, 0, 0.3743], ["Cu", "8l", 0, 0.3058, 0.3268], ["Ga", "4h", 0, 0.1965, 0.5], ["Ga", "4i", 0, 0, 0.2147]], "relaxed_in": "r²SCAN", "starting_structure": "a calculated one, made by putting other elements into a structure from the Materials Project or the Crystallography Open Database and relaxing it with the learned potential PET-OMat"}, "values": {"sites": {"Zr1": {"Vzz_1e21_V_per_m2": -4.8, "asymmetry": 0.25, "isotope": "91Zr", "quadrupole_coupling_size_MHz": 20.4, "highest_NQR_line_MHz": 6.05}, "Zr2": {"Vzz_1e21_V_per_m2": 4.42, "asymmetry": 0.97, "isotope": "91Zr", "quadrupole_coupling_size_MHz": 18.8, "highest_NQR_line_MHz": 4.99}, "Cu": {"Vzz_1e21_V_per_m2": -1.81, "asymmetry": 0.09, "Vzz_axis": "at 50° to its shortest bond (to Ga)", "isotope": "63Cu", "quadrupole_coupling_size_MHz": 9.62, "highest_NQR_line_MHz": 4.82}, "Ga1": {"Vzz_1e21_V_per_m2": 2.77, "asymmetry": 0.71, "isotope": "69Ga", "quadrupole_coupling_size_MHz": 11.5, "highest_NQR_line_MHz": 6.19}, "Ga2": {"Vzz_1e21_V_per_m2": 4.17, "asymmetry": 0.73, "isotope": "69Ga", "quadrupole_coupling_size_MHz": 17.2, "highest_NQR_line_MHz": 9.35}}}, "ground_state": {"method": "r²SCAN", "program": "dft", "energy_above_hull_meV_per_atom": 0, "magnetic_order": "none"}, "notes_on_the_results": {"notes": ["Among the atoms of Cu, Vzz lies along 2 different directions.", "By Löwdin's projections, Cu's d orbitals hold 9.68 electrons, and dxy + dx²−y² − (dxz + dyz)/2 − dz² is +0.01, with z along the axis of Vzz. These counts move charge from anions to cations, so they compare only between sites with like neighbours, and to about 0.03 electron. A positive imbalance makes Vzz more positive, but uneven p orbitals, which aren't counted, often outweigh it.", "At Zr1, Zr2, Ga1 and Ga2, a coarser mesh of k-points may change the gradient by up to a quarter, or by 0.04 × 10²¹ V/m² where it is small.", "Where the asymmetry is near 1, Vzz's sign and axis say little."]}, "run_times": {"this_property": ["r²SCAN single point with electric field gradients (11 atoms, 1,080 k-points): 24 s on 16 vCPUs (AMD EPYC).", "r²SCAN single point with electric field gradients (11 atoms, 480 k-points): 33 s on 4 vCPUs (AMD EPYC).", "r²SCAN single point (11 atoms, 480 k-points): 51 s on 4 vCPUs (AMD EPYC).", "Together these used 12 vCPU-minutes."]}}